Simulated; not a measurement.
{"formula": "Cu3VSe4", "space_group": "P-43m", "property": "point defect", "of": {"defect": "Mg on Cu's site"}, "method": {"name": "r²SCAN supercell at one k-point, searched from several starting structures in PBEsol, corrected for its size, and set against HSE06's band edges", "program": "VASP 6.6.1, with our DFT code for the band edges and the permittivity, and pydefect 0.10.1 for the correction", "known_error": "Twenty donors' levels were 0.15 eV from measured ones on average, but the seven deeper than 0.1 eV were 0.4 off and the worst 1.4; formation energies were 0.5 eV off for Schottky and Frenkel pairs, nearly all in halides, and a like calculation of neutral oxygen vacancies was 0.8 eV off."}, "notes": ["Charges from +1 to −1 were calculated, in a supercell of 48 atoms whose images lie 9.7 Å apart. There, at one mean-value k-point, away from Γ, VASP relaxed eight defect structures with PBEsol, and then, with r²SCAN, the best at each charge that the defect held. A relaxation stops, often at its first step in the second functional, once it is predicted to gain under 4 meV more in the first or 8 meV in the second, and that gain is counted. One that runs out of steps may have up to 50 meV left. The size correction (after Kumagai and Oba) uses a static permittivity of 8.1.", "Only the nearest neighbours are listed, so longer bonds may be left out.", "The remaining notes are on the crystal's structure and ground state.", "r²SCAN puts Cu's and Ag's filled d levels too high, so such a compound's gap is typically 0.6 to 1.1 eV too narrow, and can close."], "caution": "Some of these results are doubtful; see the notes after them.", "structure": {"cell": {"a": 5.582}, "sites": [["Cu", "3c", 0, 0.5, 0.5], ["V", "1b", 0.5, 0.5, 0.5], ["Se", "4e", 0.2573, 0.2573, 0.2573]], "relaxed_in": "r²SCAN", "starting_structure": "a calculated one from the Materials Project"}, "values": {"host_band_gap_eV": 1.73, "stable_charges": [1, 0], "transition_levels": [{"charges": "+1/0", "above_valence_band_eV": 0.78, "below_conduction_band_eV": 0.95}], "formation_energy_with_fermi_level_at_valence_band_top_eV": {"+1": 0.47, "0": 1.25}, "formation_energy_with_fermi_level_in_mid_gap_eV": 1.25, "growth_for_these_energies": {"favours_the_defect": "most", "chemical_potentials_from_elements_at_0_K_eV": {"Mg": -2.13, "Cu": 0.0}, "in_equilibrium_with": ["elemental Cu", "solid MgSe from the Materials Project", "solid V₃Se₄ from the Materials Project"]}, "unpaired_electrons": {"+1": 0, "0": 1}, "capture_of_a_carrier": {"charge_before": 1, "captures": "electron", "zero_phonon_line_eV": 0.95, "relaxation_energy_eV": 0.05, "mean_phonon_energy_meV": null, "huang_rhys_factor": null, "classical_barrier_to_nonradiative_capture_eV": null, "emission_peak_if_radiative_eV": 0.9, "emission_width_at_300_K_eV": 0.12}}, "ground_state": {"method": "r²SCAN", "program": "our DFT code", "energy_above_hull_meV_per_atom": 0, "magnetic_order": "none"}, "notes_on_the_results": {"notes": ["Aligned by the mean electrostatic potential, HSE06's valence-band top lies 0.46 eV below r²SCAN's, and its conduction-band bottom 0.27 eV above r²SCAN's, whose gap is 0.99 eV with the supercell's settings. Unless it is said below, a deep level stays put while those edges move, so its depth changes by that edge's shift.", "No negative state was found to be stable in the gap (though the crossing (0/−1) lies only 0.09 eV inside the conduction band).", "At a charge of +1, it has 4 Se at 2.52 Å and 2 V at 2.97 Å, where Cu had 4 Se at 2.39 Å and 2 V at 2.79 Å. At a charge of 0, with one unpaired electron and 75% of the atoms' spin on two V, it has 4 Se at 2.50 Å and 2 V at 2.98 Å, where Cu had 4 Se at 2.39 Å and 2 V at 2.79 Å.", "At a charge of +1 the defect can capture an electron from the conduction-band bottom, which frees 0.95 eV. The atoms then move, by 0.8 amu^½ Å in mass-weighted distance, and give 0.05 eV to phonons, so the emission peaks at 0.90 eV. They relax too little within the cell for the phonons' energy to be told from noise, but by a classical estimate the band is 0.12 eV wide at half its height at 300 K. As it came, that energy is 27 meV, for a Huang–Rhys factor of 1.8, which is only for information. The two states' parabolas cross 4.2 eV up, which is the classical barrier to capture without light. Any error in HSE06's gap passes into these energies. With so little relaxation the barrier can't be told from noise either. In our tests in GaN, this method's emission peaks were 0.15 to 0.9 eV too low.", "These numbers aren't settled, and are only for information. With the Fermi level at the valence-band top, the formation energy came out at 3.07 eV at a charge of −1."]}, "run_times": {"this_property": ["Our DFT code, r²SCAN single point (8 atoms, 54 k-points): 7 s on 4 vCPUs (AMD EPYC).", "Our DFT code, HSE06 single point with band energies (8 atoms, 5×5×5 k-mesh, bands at 4 k-points): 63 s on 16 vCPUs (AMD EPYC).", "Our DFT code, r²SCAN single point with band energies (8 atoms, 108 k-points, bands at 4 k-points): 13 s on 4 vCPUs (Intel Xeon).", "Our DFT code, r²SCAN DFPT Γ-point phonons, permittivity and Born charges with their ground state (8 atoms, 128 k-points, further k-points of its own for the field's response): 59 s on 4 vCPUs (AMD EPYC 9R45).", "pydefect, finite-size charge corrections, 9 runs: 1 to 4 s each on 4 vCPUs, summing to 23 s.", "Its runs, timed or not, include those on the perfect crystal, and any on an element, but not those behind its hull of competing phases."]}}